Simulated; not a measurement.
{"formula": "SrVP", "space_group": "P4/nmm", "property": "orbital make-up of the electronic states", "method": {"name": "r²SCAN+rVV10, with Löwdin's projections of the states", "program": "our DFT code", "known_error": "In our tests on 61 crystals, our DFT code and VASP agreed within 0.05 eV on a centre and 1 point on a share nine times in ten, but another choice of orbitals often changes a share by 10 to 60% of itself, and typically moves a centre by 0.1 eV, or by 0.3 for an early metal's d and 0.7 for a metal's p."}, "notes": ["Our DFT code projects the states on free atoms' orbitals, made orthogonal by Löwdin's method, and our own script averages over energy, so counts and shares are approximate.", "A shell's centre is the mean energy of the middle 80% of its filled states, over all its element's atoms, and its marks are the means around their 10% and 90% points. Its count includes its share of the bonds, so a formally empty shell has one too.", "Energies are from the Fermi level, and states are counted down to −17 eV. A shell may have gaps between its marks, so its centre is a mean and needn't be a level. Weight in a distant band can pull a mark far out, and the centre too.", "Densities of states are of both spins, and are converged to about 5%, except beside narrow peaks and in dips. Those at the Fermi level are averaged over about 0.1 eV, so beside a steep edge they take in its tail.", "The rest of the states lies in shells that aren't named, such as most elements' outer s, or in no orbital, as between the atoms. Most metals' empty p shells aren't projected on, so their neighbours' counts and shares take in part of that weight.", "The empty d shell of Sr is projected on for the shares, and not for the counts.", "The d shell of Sr is wide enough to take in part of the neighbours' states, so its weight at the Fermi level can be too high."], "caution": "The crystal's structure or ground state is in some doubt; see the notes after the results.", "structure": {"origin_choice": 2, "cell": {"a": 3.79, "c": 9.915}, "sites": [["Sr", "2c", 0.25, 0.25, 0.3045], ["V", "2a", 0.75, 0.25, 0], ["P", "2c", 0.25, 0.25, 0.8454]], "relaxed_in": "r²SCAN+rVV10", "starting_structure": "a calculated one from the Alexandria database"}, "values": {"filled_shells": {"V 3d": {"electrons_per_atom": 4.0, "centre_eV": -1.84, "lower_mark_eV": -4.6, "upper_mark_eV": -0.5}, "P 3p": {"electrons_per_atom": 4.3, "centre_eV": -3.63, "lower_mark_eV": -4.9, "upper_mark_eV": -2.0}}, "states_at_the_fermi_level_per_eV_per_atom": 0.2, "mean_states_per_eV_per_atom_in_ranges_from_the_fermi_level": {"−1.5 to 0 eV": 0.8, "−0.3 to 0 eV": 0.35, "0 to 0.3 eV": 0.39, "0 to 1.5 eV": 0.72}, "shares_at_the_fermi_level_percent": {"V 3d": 50, "Sr 4d": 31, "P 3p": 4, "the rest": 16}, "states_at_the_fermi_level_per_eV_per_atom_of_its_element": {"Sr 4d": 0.18, "V 3d": 0.3, "P 3p": 0.024}}, "ground_state": {"method": "r²SCAN+rVV10", "program": "our DFT code", "energy_above_hull_meV_per_atom": 103, "magnetic_order": "antiferromagnetic"}, "notes_on_the_results": {"notes": ["Within 1.5 eV of the Fermi level the density of states, per eV and atom and averaged over about 0.1 eV, is highest (1.53) at the upper end of that range. Within 1.5 eV of the Fermi level it is lowest (0.16) at −0.05 eV.", "The remaining notes are on the crystal's structure and ground state.", "Only some starts reach its moments, and DFT often gives such a metal moments that the real one lacks, so this one's may not be real."]}, "run_times": {"this_property": ["Our DFT code, r²SCAN+rVV10 single point with density of states, 2 runs (6 atoms, 324 k-points, 2,023-point k-mesh for the density of states, spin-polarised): 24 to 27 s each on 16 vCPUs (AMD EPYC).", "Of these, the runs added for the analysis of the shells (methods run: r²SCAN+rVV10) used 6.4 vCPU-minutes.", "Of these, the runs added for the analysis of the Fermi level (methods run: r²SCAN+rVV10) used 7.2 vCPU-minutes.", "A calculation may also rest on runs that weren't added for it."]}}